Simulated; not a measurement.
{"formula": "Fr2Mg2Po3", "space_group": "C2/m", "property": "electric field gradients and quadrupole couplings", "method": {"name": "r²SCAN+rVV10", "program": "dft", "known_error": "In our tests on 74 crystals, 83 quadrupole couplings of various elements lay typically 10% from the measured ones, and within 25% four times in five, though small ones can be far off."}, "notes": ["The gradients are for atoms at rest. Vzz is the tensor's principal value of largest size. A coupling is the size of eQVzz/h, for the isotope's tabulated quadrupole moment Q (Stone, IAEA, INDC(NDS)-0833, 2021). A site's number counts its element's sites in the structure's order.", "Spin–orbit coupling is left out, which can move the gradients at and beside Po. In our tests it moved some heavy elements' by next to nothing, and Bi's in Bi₂Se₃ by over half.", "The remaining notes are on the crystal's structure and ground state.", "Nearly all the compounds of Fr and Po from which the hull is built are copies of like elements' compounds, so a missing competing phase is likelier than usual.", "The ground state's two gaps alone don't show whether spin–orbit coupling has inverted the bands.", "Without spin–orbit coupling, the gap in r²SCAN+rVV10 of a compound of Pb, Bi or Po can be far wider than the real one, as it is in PbTe and Bi₂Te₃.", "With spin–orbit coupling a gap in r²SCAN+rVV10 is usually too narrow, unless the bands are inverted, so it needn't be nearer the real one than the gap without."], "caution": "Some of these results are doubtful; see the notes after them.", "values": {"sites": {"Fr": {"Vzz_1e21_V_per_m2": 14.2, "asymmetry": 0.84}, "Mg": {"Vzz_1e21_V_per_m2": -0.32, "asymmetry": 0.74, "Vzz_axis": "towards a neighbouring Po", "isotope": "25Mg", "quadrupole_coupling_size_MHz": 1.54, "highest_NQR_line_MHz": 0.424}, "Po1": {"Vzz_1e21_V_per_m2": 48.0, "asymmetry": 0.52}, "Po2": {"Vzz_1e21_V_per_m2": -24.7, "asymmetry": 0.22}}}, "structure": {"cell": {"a": 15.655, "b": 4.782, "c": 9.775, "beta": 123.33}, "sites": [["Fr", "4i", 0.4317, 0, 0.6489], ["Mg", "4i", 0.1963, 0, 0.0648], ["Po", "2a", 0, 0, 0], ["Po", "4i", 0.1862, 0, 0.7557]], "relaxed_in": "r²SCAN+rVV10", "starting_structure": "a guess, made by putting other elements into another crystal's structure, with its cell estimated from like compounds, by learned potentials and a fit to DFT's volumes"}, "ground_state": {"method": "r²SCAN+rVV10", "program": "dft", "energy_above_hull_meV_per_atom": 45, "magnetic_order": "none"}, "notes_on_the_results": {"notes": ["We haven't compared a gradient at Fr, Po1 and Po2 with measurement, so the known error doesn't cover it.", "Where the asymmetry is near 1, Vzz's sign and axis say little."]}, "run_times": {"this_property": ["r²SCAN+rVV10 single point with electric field gradients (7 atoms, 135 k-points): 40 s on 4 vCPUs (Intel Xeon)."]}}